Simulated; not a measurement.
{"formula": "Sc3Cu3GeSi2", "space_group": "P-62m", "property": "Bader charges", "method": {"name": "r²SCAN, with Bader's analysis of the density", "program": "our DFT code", "known_error": "In our tests on over 100 crystals, our DFT code's and VASP's mean charges of an element differed by 0.01 e in the median, and by about 0.3 e at most, in perchlorates, where our DFT code's match a calculation with all the electrons."}, "notes": ["A Bader charge is not an oxidation state: in a salt it's usually smaller, and in an alloy it also counts how the atoms share the space.", "Our own script averages the atoms' charges, and gives any maximum of the density on a bond between two like atoms of a non-metal or metalloid to those atoms.", "Electrons between the atoms, as in an electride, count as an atom's unless the density has a maximum there."], "structure": {"cell": {"a": 6.414, "c": 3.964}, "sites": [["Sc", "3f", 0.4312, 0, 0], ["Cu", "3g", 0.7502, 0, 0.5], ["Ge", "1a", 0, 0, 0], ["Si", "2d", "1/3", "2/3", 0.5]], "relaxed_in": "r²SCAN", "starting_structure": "a calculated one from the Open Quantum Materials Database"}, "values": {"mean_charges_e": {"Sc": 1.54, "Cu": -0.36, "Ge": -0.93, "Si": -1.3}, "mean_basin_volumes_Å3": {"Sc": 10.9, "Cu": 15.0, "Ge": 20.5, "Si": 21.5}}, "ground_state": {"method": "r²SCAN", "program": "our DFT code", "energy_above_hull_meV_per_atom": 11, "magnetic_order": "none"}, "run_times": {"this_property": ["Our DFT code, r²SCAN single point with Bader charges (9 atoms, 832 k-points): 36 s on 4 vCPUs (AMD EPYC)."]}}